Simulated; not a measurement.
{"subject": "Segregation of Ga to the coincidence interface of Mo(001) with TiN(001)", "series": ["Guests at the coincidence interface of Mo(001) with TiN(001), in which the guest changes", "Ga at the interfaces of Mo (bcc), in which the other material or the faces that meet changes"], "method": "Plane-wave PAW r²SCAN, at a cutoff of 510 eV, with no spin–orbit coupling, zero-point energy or entropy. The periodic cell has 146 sites and one guest for every 0.79 nm² of the interface, 8.9 Å from its images. Its size is fixed, and its second interface, whose atoms are held, is 15.0 Å away across the Mo. The learned potential PET-MAD proposed forms at the interface from 28 starts. r²SCAN relaxed 8 of those forms, mostly the likeliest to be lowest. The perfect crystal, in a cell of 128 sites, was searched likewise. The starts had the guest both on sites and in holes, and an atom that it replaces goes to the perfect crystal. The interface has more symmetry than the whole cell, so some of the forms that were relaxed may be near copies. Only the lowest of any that match is listed. A guest beside a vacancy wasn't tried, and a large one may lie lower there. Nor was it tried on the sites of the TiN or inside that, where it may lie lower. Relaxations ran to 0.015 eV/Å, looser than the program's default, on 5 k-points with a Gaussian smearing of 0.25 eV. Each energy is a single point on 33 k-points, at a smearing of 0.15 eV, with a search for lower electronic states, extrapolated to no smearing. In those the program solves a few k-points and interpolates to the rest, which isn't its default, and the search's trials take a coarser mesh. The other cells' meshes are about as dense. The other methods are such single points on r²SCAN's lowest structures, scaled to their own volume of Mo: PBEsol (480 eV, lengths × 0.9932) and RPBE (480 eV, lengths × 1.008). Neighbours are an element's atoms up to 1.25 times as far as its nearest. A segregation energy is a form's energy less that of the guest's lowest form in the perfect crystal, so a negative one means that the interface binds it. Whether the guest would dissolve or precipitate isn't tested.", "known_errors": "In our tests on 6 cases at interfaces, twice the area moved the lowest segregation energy by 0.04 eV on average (8% of the mean size, and at most 0.11 eV), and the change in the work of separation by 0.07 eV on average (8% of the mean size, and at most 0.18 eV). Harder searches on other potentials found a form over 0.05 eV lower, in the bulk or at the interface, in none of 20 random cases, and on the faces in 4 of 20. None of those tests had a compound wire or SiO2. ", "lab_check": "Too few measurements could be compared to pass or fail our segregation energies at interfaces. Against the only one, a loosely measured enthalpy at Al's interface with Al₂O₃, r²SCAN bound the guest too weakly, by 57% of the measured size.", "clean_interface": {"method": "r²SCAN", "surface_cells_of_wire_and_partner": [8, 9], "angle_between_their_shortest_lattice_vectors_deg": 45.0, "wire_strain_percent": 0, "partner_principal_strains_percent": [-0.7, -0.7], "wire_thickness_A": 15.0, "partner_thickness_A": 8.7, "wire_atoms_in_a_full_layer": 8, "wire_atoms_added_at_the_interface": 2, "wires_outer_layers": [{"atoms": 10, "spacing_from_the_partners_first_layer_A": 2.23}], "pairs_across_the_interface": {"Mo-N": {"shortest_A": 2.03, "within_2.7_A": {"pairs_per_nm2": 11.3, "mean_A": 2.19}}, "Mo-Ti": {"shortest_A": 2.56, "within_3.77_A": {"pairs_per_nm2": 46.6, "mean_A": 3.04}}}, "work_of_separation_J_m2": 2.38, "parted_face": "The faces keep the interface's own arrangement or number of atoms, so they aren't both perfect.", "work_of_adhesion_against_a_perfect_face_J_m2": 2.26, "work_of_parting_one_layer_within_the_wire_J_m2": 4.89, "found_by": "learned potentials' searches over translations and the number of the wire's atoms, with the lowest forms relaxed in r²SCAN. The orientation and termination were chosen, and the interface was kept sharp."}, "in_the_perfect_crystal": [{"form": "in place of Mo", "r²SCAN": {"site_without_the_guest": {"neighbours": "14 Mo at a mean 2.91 Å", "Voronoi_volume_A3": 15.6}, "guest_to_neighbours_A": {"Mo": [2.76, 2.76, 2.76, 2.76, 2.76, 2.76, 2.76, 2.76, 3.11, 3.11, 3.11, 3.11, 3.11, 3.11]}, "guest_Voronoi_volume_A3": 15.9, "largest_move_of_the_host_A": 0.04, "guest_Bader_charge_e": -0.21}}], "at_the_interface": [{"form": "in place of Mo, 1.8 Å from the plane", "r²SCAN": {"site_without_the_guest": {"neighbours": "1 Ti at a mean 2.56 Å, 9 Mo at a mean 2.73 Å and 4 N at a mean 3.54 Å", "Voronoi_volume_A3": 15.3}, "guest_to_neighbours_A": {"Mo": [2.64, 2.64, 2.65, 2.65, 2.78, 2.78, 2.78, 2.78, 2.79], "Ti": [2.65], "N": [3.46, 3.46, 3.47, 3.47]}, "guest_Voronoi_volume_A3": 15.4, "largest_move_of_the_host_A": 0.18, "guest_Bader_charge_e": -0.65, "segregation_energy_eV": -1.64}}, {"form": "in place of Mo, 1.6 Å from the plane", "r²SCAN": {"site_without_the_guest": {"neighbours": "1 N at a mean 2.32 Å, 7 Mo at a mean 2.81 Å and 4 Ti at a mean 3.15 Å", "Voronoi_volume_A3": 16.3}, "guest_off_that_site_A": 0.63, "guest_to_neighbours_A": {"Mo": [2.57, 2.57, 2.64, 2.64, 2.72, 2.72, 2.97, 3.06, 3.09], "Ti": [2.8], "N": [3.04, 3.57, 3.58]}, "guest_Voronoi_volume_A3": 16.1, "largest_move_of_the_host_A": 0.23, "guest_Bader_charge_e": -0.4, "segregation_energy_eV": -0.76}}, {"form": "in place of Mo, 3.1 Å from the plane", "r²SCAN": {"site_without_the_guest": {"neighbours": "9 Mo at a mean 2.77 Å", "Voronoi_volume_A3": 15.9}, "guest_to_neighbours_A": {"Mo": [2.55, 2.6, 2.71, 2.71, 2.81, 2.84, 2.89, 2.89, 3.05, 3.07, 3.09, 3.14, 3.15]}, "guest_Voronoi_volume_A3": 16.0, "largest_move_of_the_host_A": 0.11, "guest_Bader_charge_e": -0.29, "segregation_energy_eV": -0.17}}, {"form": "in place of Mo, 0.8 Å from the plane (the tightest site)", "r²SCAN": {"site_without_the_guest": {"neighbours": "1 N at a mean 2.03 Å and 4 Mo at a mean 2.58 Å", "Voronoi_volume_A3": 15.1}, "guest_to_neighbours_A": {"N": [2.12], "Mo": [2.5, 2.6, 2.62, 2.62], "Ti": [2.79, 2.79, 3.0, 3.01]}, "guest_Voronoi_volume_A3": 15.3, "largest_move_of_the_host_A": 0.08, "guest_Bader_charge_e": -0.23, "segregation_energy_eV": 0.01}}, {"form": "in place of Mo, 1.3 Å from the plane (the roomiest site)", "r²SCAN": {"site_without_the_guest": {"neighbours": "1 N at a mean 2.35 Å, 9 Mo at a mean 3.00 Å and 4 Ti at a mean 3.19 Å", "Voronoi_volume_A3": 17.7}, "guest_to_neighbours_A": {"N": [2.51], "Mo": [2.76, 2.77, 2.78, 2.79, 3.17, 3.21, 3.22, 3.26, 3.27, 3.43], "Ti": [3.22, 3.22, 3.26, 3.26]}, "guest_Voronoi_volume_A3": 18.5, "largest_move_of_the_host_A": 0.11, "guest_Bader_charge_e": 0.08, "segregation_energy_eV": 0.71}}], "lowest_form": {"segregation_energy_eV": {"r²SCAN": -1.64, "PBEsol": -1.58, "RPBE": -1.45}, "agreement": "The methods agree on the sign. In r²SCAN, PBEsol and RPBE the interface binds the guest. They span 0.19 eV, or 12% of the largest."}, "cohesion": {"method": "The cell is parted between its two materials by 13 Å of vacuum, with a dipole correction, and relaxed. The change in the work of separation is the guest's energy on the faces less that in its lowest form at the interface (Rice and Wang's measure), so a positive one strengthens it and a negative one embrittles it. This is ideal brittle parting, with no plasticity, and it matters only as far as the guest gathers there. r²SCAN relaxed 4 of the potential's forms on the faces. Some places that would also draw an added Mo atom out of the perfect crystal aren't counted for an added guest. The two materials stay joined at the cell's second interface.", "lab_check": "This sort missed its lab check, of the sign of a guest's effect on adhesion. With the guest in the lowest form that counted on either face, r²SCAN (in some cases r²SCAN+rVV10) had the right sign in 12 of 13 cases where it lowers a measured adhesion, and in 6 of 11 where it raises one (3 of 11 before we found values on oxides' faces unsound, and stopped counting them). With the guest kept on the wire's face those were 9 of 13 and 9 of 11. Most of the measurements are loose, and a bare face can be far more reactive than a real one.", "with_the_guest_on_the_face_of_the_wire": {"form": "in place of Mo, in the outermost plane of the face of Mo", "r²SCAN": {"site_without_the_guest": {"neighbours": "5 Mo at a mean 2.62 Å"}, "guest_to_neighbours_A": {"Mo": [2.65, 2.65, 2.66, 2.66, 2.88, 3.02]}, "largest_move_of_the_host_A": 0.15, "guest_Bader_charge_e": -0.37, "change_in_work_function_eV": 0.33, "segregation_energy_eV": -1.9}, "change_in_work_of_separation_eV_per_guest": {"r²SCAN": -0.26, "PBEsol": -0.28, "RPBE": -0.34}, "at_this_coverage": {"r²SCAN": {"J_m2": -0.05, "percent_of_the_clean_work": -2.2}}, "agreement": "The methods agree on the sign. In r²SCAN, PBEsol and RPBE it lowers the work of separation of the interface. They span 0.08 eV, or 24% of the largest."}, "with_the_guest_on_the_face_of_the_other_material": {"form": "added, 1.9 Å beyond the outermost plane of the face of TiN", "r²SCAN": {"guest_to_neighbours_A": {"N": [2.03]}, "largest_move_of_the_host_A": 0.08, "guest_Bader_charge_e": -0.07, "change_in_work_function_eV": 0.96, "segregation_energy_eV": 0.91}, "change_in_work_of_separation_eV_per_guest": {"r²SCAN": 2.55, "PBEsol": 2.59, "RPBE": 2.26}, "at_this_coverage": {"r²SCAN": {"J_m2": 0.51, "percent_of_the_clean_work": 21.6}}, "agreement": "The methods agree on the sign. In r²SCAN, PBEsol and RPBE it raises the work of this parting, which isn't the easiest. They span 0.33 eV, or 13% of the largest."}}, "structure": {"about": "The lowest form at the interface, relaxed in r²SCAN, in Å, from the guest outwards. The interface is normal to z.", "cell": [[6.301, 6.301, 0.0], [-6.301, 6.301, 0.0], [-0.391, -0.391, 23.641]], "atoms": "Ga 0.00 0.00 0.00; Mo -1.66 -1.66 -1.22; Mo -1.66 1.66 -1.22; Mo 1.66 -1.66 -1.22; Mo 1.66 1.66 -1.23; Ti 0.00 0.00 2.65; Mo 2.71 0.00 0.61; Mo 0.00 2.71 0.61; Mo 0.00 0.00 -2.78; Mo 0.01 -2.72 0.60; Mo -2.72 0.00 0.60; N -2.12 0.00 2.73; N 0.00 -2.12 2.73; N 0.00 2.12 2.75; N 2.12 0.00 2.75; Ti -2.05 -2.05 2.92; Ti -2.05 2.06 2.93; Ti 2.06 2.05 2.93; Ti 2.06 -2.05 2.93; Mo -3.11 0.00 -2.80; Mo 0.00 3.11 -2.80; Mo 0.00 -3.12 -2.80; Mo 3.12 0.00 -2.80; Mo -4.07 2.23 0.91; Mo -2.23 4.07 0.92; Mo -4.07 -2.23 0.91; Mo -2.23 -4.07 0.91; N 0.00 0.00 4.92; Mo 1.57 1.57 -4.39; Mo -1.58 1.58 -4.39; Mo 1.58 -1.58 -4.39; Mo -1.58 -1.58 -4.39; Ti 0.00 4.25 2.90; Ti -4.25 0.00 2.90; Ti 0.00 -4.26 2.90; Ti 4.26 0.00 2.90; Mo -1.45 4.85 -1.32; Mo -4.85 1.45 -1.33; Mo 1.45 4.85 -1.33; Mo 4.85 1.45 -1.33; Mo 3.15 3.15 -2.78; Mo -3.15 3.15 -2.78; Ti -2.08 0.00 4.95; Ti 0.00 -2.08 4.95; Ti 0.00 2.09 4.98; Ti 2.09 0.00 4.98; N -2.10 -4.20 2.94; N -4.20 -2.10 2.94; N -4.20 2.10 2.95; N -2.10 4.20 2.96; N -2.10 -2.10 4.96; N -2.10 2.10 4.99; N 2.11 -2.10 4.99; N 2.10 2.10 4.99; Mo 0.00 0.00 -5.93; Mo -6.30 0.00 0.49; N -4.19 0.00 4.99; N 0.00 -4.19 4.99; N 0.00 4.19 5.01; N 4.19 0.00 5.01; Mo -1.59 4.72 -4.39; Mo 1.58 4.72 -4.40; Mo 4.72 1.58 -4.40; Mo -4.72 1.58 -4.40; Mo 3.14 0.00 -5.94; Mo 0.00 3.14 -5.94; Mo -3.14 0.00 -5.95; Mo 0.00 -3.14 -5.95; Ti -2.10 -4.20 4.97; Ti -4.20 -2.10 4.97; Ti -4.20 2.10 4.99; Ti -2.09 4.20 4.99; N -6.30 0.00 2.81; Mo 0.00 6.30 -2.89; Ti -0.01 -0.01 7.11; N -2.10 0.01 7.09; N 0.01 -2.10 7.09; N 0.00 2.10 7.10; N 2.10 0.00 7.10; Mo 3.15 3.15 -5.94; Mo -3.15 3.15 -5.94; Ti -2.10 -2.11 7.10; Ti 2.12 2.12 7.10; Ti -2.10 2.13 7.12; Ti 2.13 -2.10 7.12; Mo 1.57 1.57 -7.55; Mo -1.58 1.57 -7.56; Mo 1.57 -1.58 -7.56; Mo -1.57 -1.58 -7.58; Ti -6.30 0.00 5.04; Ti -4.18 -0.02 7.12; Ti -0.02 -4.18 7.12; Ti -0.01 4.20 7.17; Ti 4.20 -0.02 7.17; N -4.20 2.10 7.11; N -4.21 -2.10 7.13; N -2.10 -4.21 7.13; N -2.09 4.21 7.15; Mo 6.30 0.00 -5.96; Mo -1.58 4.72 -7.50; Mo 1.58 4.72 -7.55; Mo 4.73 1.58 -7.55; Mo -4.72 1.58 -7.56; Mo -0.01 -0.01 -9.10; N -0.01 -0.01 9.27; Ti 0.05 2.04 9.17; Ti 2.05 0.05 9.17; Ti -2.09 0.02 9.19; Ti 0.02 -2.09 9.19; N -6.30 0.00 7.11; N -2.09 -2.09 9.07; Mo 0.01 3.13 -9.08; Mo 3.14 0.01 -9.08; Mo -3.14 0.00 -9.11; Mo 0.00 -3.14 -9.11; N 2.13 2.13 9.26; N -2.12 2.12 9.28; N 2.12 -2.12 9.28; Mo -3.16 3.14 -9.10; Mo 3.16 3.16 -9.10; N -4.16 -0.01 9.27; N -0.01 -4.16 9.27; N -0.03 4.19 9.38; N 4.19 -0.03 9.38; Ti -4.24 2.06 9.18; Ti -2.09 4.21 9.27; Ti -4.25 -2.09 9.27; Ti -2.09 -4.25 9.27; Mo 1.57 1.57 -10.73; Mo -1.57 1.56 -10.73; Mo 1.56 -1.57 -10.74; Mo -1.58 -1.58 -10.78; Ti -6.23 0.07 9.14; Mo 0.01 6.31 -9.09; Mo -0.33 -0.33 11.43; Mo -1.58 4.72 -10.55; Mo 4.73 1.60 -10.69; Mo 1.60 4.73 -10.69; Mo -4.72 1.58 -10.73; Mo -0.49 2.99 11.47; Mo 2.99 -0.50 11.47; Mo -3.65 -0.35 11.42; Mo -0.34 -3.65 11.42; Mo 2.66 2.66 11.41; Mo -3.38 2.92 11.43; Mo -0.57 5.73 11.50"}, "run_times": ["relaxations with the learned potential PET-MAD, which propose the guest's sites, 3 runs (128 to 146 atoms): 79 to 158 s each on 16 vCPUs (AMD EPYC, Intel Xeon).", "r²SCAN relaxation, 14 runs (128 to 146 atoms): 151 to 2,221 s each on 8 vCPUs (AMD EPYC, AMD EPYC 9755, Intel Xeon).", "r²SCAN single point, with a search for lower electronic states, in the DFT code, 3 runs (128 to 146 atoms): 35 to 78 s each on one H200.", "r²SCAN single point, with a search for lower electronic states, in the DFT code (128 atoms): 759 s on 16 vCPUs (AMD EPYC 9755).", "PBEsol stresses of the perfect crystal, for its lattice, in the DFT code (1 atoms): 5 s on 16 vCPUs (AMD EPYC).", "PBEsol single point, with a search for lower electronic states, in the DFT code, 2 runs (128 atoms): 269 to 325 s each on 16 vCPUs (AMD EPYC, Intel Xeon).", "RPBE stresses of the perfect crystal, for its lattice, in the DFT code (1 atoms): 4 s on 16 vCPUs (AMD EPYC).", "RPBE single point, with a search for lower electronic states, in the DFT code, 2 runs (128 atoms): 164 to 646 s each on 16 vCPUs (AMD EPYC, Intel Xeon).", "r²SCAN single point, with a search for lower electronic states, in the DFT code, 11 runs (146 to 147 atoms): 45 to 80 s each on one H100.", "PBEsol single point, with a search for lower electronic states, in the DFT code, 6 runs (146 to 147 atoms): 28 to 44 s each on one H100.", "RPBE single point, with a search for lower electronic states, in the DFT code, 4 runs (146 to 147 atoms): 25 to 62 s each on one H100.", "RPBE single point, with a search for lower electronic states, in the DFT code, 2 runs (146 atoms): 24 to 34 s each on one H200.", "r²SCAN relaxation (146 atoms): 21 s on one H200.", "r²SCAN relaxation, 5 runs (146 to 147 atoms): 19 to 29 s each on one H100."]}